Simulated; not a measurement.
{"formula": "MnGa3", "space_group": "Pnma", "property": "magnetic moments under pressure", "method": {"name": "r²SCAN, from cells of slightly less and more volume with the shape and atoms relaxed, at 0 K", "program": "dft", "known_error": "In our tests of r²SCAN on three strongly magnetic metals, the net moment's fall with pressure was within 12% of the measured one in two of them, but three times too small in YFe₂, and in 29 crystals whose d ln m/d ln V was 1 or more, another meta-GGA found no magnetic order in half, and typically differed by a factor of two in the rest."}, "notes": ["The remaining notes are on the crystal's structure and ground state.", "r²SCAN can give a metal moments that are too large, or that the real one lacks, and can choose the wrong order."], "caution": "The crystal's structure or ground state is in some doubt; see the notes after the results.", "values": {"log_moment_slope_with_log_volume": 1.68, "hydrostatic_bulk_modulus_GPa": 64.5}, "structure": {"cell": {"a": 6.174, "b": 8.116, "c": 5.061}, "sites": [["Mn", "4c", 0.1548, 0.25, 0.1266], ["Ga", "4c", 0.5236, 0.25, 0.8752], ["Ga", "8d", 0.1852, 0.5292, 0.8964]], "relaxed_in": "r²SCAN", "starting_structure": "a guess, made by putting other elements into a known structure and scaling its cell"}, "ground_state": {"method": "r²SCAN", "program": "dft", "energy_above_hull_meV_per_atom": 77, "magnetic_order": "antiferromagnetic"}, "notes_on_the_results": {"notes": ["With 2% less and more volume (steps of 0.02 in ln V), and the shape and atoms relaxed, in the same magnetic order, the pressure changes by +1.36 and −1.23 GPa, which is a bulk modulus of 64.5 GPa. Each 1% of volume changes a by 0.31%, b by 0.30% and c by 0.39%.", "The integral of the spin density's size, which is 0.90 μB per atom, changes by −3.47% when squeezed and by +3.25% when stretched, so d ln m/d ln V is 1.68.", "The remaining notes are on the crystal's structure and ground state.", "Another structure of this formula, one built by analogy with a form of FeGa₃, in space group P4_2/mnm, lies 11 meV per atom below the crystal."]}, "run_times": {"this_property": ["r²SCAN relaxation in a fixed cell, 6 runs (16 atoms, 336 k-points, spin-polarised): from 55 s (2 steps) to 3.8 min (4 steps) on 16 vCPUs (Intel Xeon), summing to 15 min."]}}